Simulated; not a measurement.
{"formula": "CaCuGaGe2", "space_group": "I-4m2", "property": "orbital make-up of the electronic states", "method": {"name": "r²SCAN, with Löwdin's projections of the states", "program": "our DFT code", "known_error": "In our tests on 61 crystals, our DFT code and VASP agreed within 0.05 eV on a centre and 1 point on a share nine times in ten, but another choice of orbitals often changes a share by 10 to 60% of itself, and typically moves a centre by 0.1 eV, or by 0.3 for an early metal's d and 0.7 for a metal's p."}, "notes": ["Our DFT code projects the states on free atoms' orbitals, made orthogonal by Löwdin's method, and our own script averages over energy, so counts and shares are approximate.", "A shell's centre is the mean energy of the middle 80% of its filled states, over all its element's atoms, and its marks are the means around their 10% and 90% points. Its count includes its share of the bonds, so a formally empty shell has one too.", "Energies are from the Fermi level, and states are counted down to −12 eV, or −17 for Ga 4s, Ga 4p, Ge 4s and Ge 4p. A shell may have gaps between its marks, so its centre is a mean and needn't be a level. Weight in a distant band can pull a mark far out, and the centre too.", "Densities of states are of both spins, and are converged to about 5%, except beside narrow peaks and in dips. Those at the Fermi level are averaged over about 0.1 eV, so beside a steep edge they take in its tail.", "The rest of the states lies in shells that aren't named, such as most elements' outer s, or in no orbital, as between the atoms. Most metals' empty p shells aren't projected on, so their neighbours' counts and shares take in part of that weight.", "The empty d shell of Ca is projected on for the shares, and not for the counts.", "The d shell of Ca is wide enough to take in part of the neighbours' states, so its weight at the Fermi level can be too high."], "values": {"filled_shells": {"Cu 3d": {"electrons_per_atom": 9.8, "centre_eV": -3.57, "lower_mark_eV": -4.4, "upper_mark_eV": -2.5}, "Ga 4s": {"electrons_per_atom": 1.1, "centre_eV": -7.52, "lower_mark_eV": -11.7, "upper_mark_eV": -1.6}, "Ga 4p": {"electrons_per_atom": 2.3, "centre_eV": -5.06, "lower_mark_eV": -10.5, "upper_mark_eV": -1.6}, "Ge 4s": {"electrons_per_atom": 1.4, "centre_eV": -9.55, "lower_mark_eV": -11.8, "upper_mark_eV": -3.8}, "Ge 4p": {"electrons_per_atom": 3.3, "centre_eV": -3.83, "lower_mark_eV": -7.9, "upper_mark_eV": -1.1}}, "states_at_the_fermi_level_per_eV_per_atom": 0.21, "mean_states_per_eV_per_atom_in_ranges_from_the_fermi_level": {"−1.5 to 0 eV": 0.25, "−0.3 to 0 eV": 0.24, "0 to 0.3 eV": 0.21, "0 to 1.5 eV": 0.36}, "shares_at_the_fermi_level_percent": {"Ge 4p": 33, "Ca 3d": 14, "Ga 4p": 11, "Ge 4s": 11, "Ga 4s": 10, "Cu 3d": 7, "the rest": 13}, "states_at_the_fermi_level_per_eV_per_atom_of_its_element": {"Ca 3d": 0.15, "Cu 3d": 0.079, "Ga 4s": 0.11, "Ga 4p": 0.12, "Ge 4s": 0.059, "Ge 4p": 0.18}}, "structure": {"cell": {"a": 4.252, "c": 10.348}, "sites": [["Ca", "2a", 0, 0, 0], ["Cu", "2c", 0, 0.5, 0.25], ["Ga", "2d", 0, 0.5, 0.75], ["Ge", "4e", 0, 0, 0.3812]], "relaxed_in": "r²SCAN", "starting_structure": "a calculated one from the Alexandria database"}, "ground_state": {"method": "r²SCAN", "program": "our DFT code", "energy_above_hull_meV_per_atom": 86, "magnetic_order": "none"}, "notes_on_the_results": {"notes": ["Within 1.5 eV of the Fermi level the density of states, per eV and atom and averaged over about 0.1 eV, is highest (0.52) at +0.50 eV. Within 1.5 eV of the Fermi level it is lowest (0.18) at −0.40 eV."]}, "run_times": {"this_property": ["Our DFT code, r²SCAN single point with density of states, 2 runs (5 atoms, 9×9×9 k-mesh, 17×17×17 k-mesh for the density of states): 50 to 55 s each on 4 vCPUs (AMD EPYC).", "Of these, the runs added for the analysis of the shells (methods run: r²SCAN) used 3.3 vCPU-minutes.", "Of these, the runs added for the analysis of the Fermi level (methods run: r²SCAN) used 3.7 vCPU-minutes.", "A calculation may also rest on runs that weren't added for it."]}}